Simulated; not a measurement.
{"formula": "Ca2MgSi2O7", "space_group": "P-42_1m", "property": "the bulk modulus, at the volume where the RPA's energy is least", "method": {"name": "the RPA on the bulk modulus, starting from the crystal as relaxed in r²SCAN", "program": "VASP 6.6.1; our DFT code", "by_quantity": ["bulk modulus: RPA"], "in_general": "Exact exchange plus correlation in the random-phase approximation (RPA), on r²SCAN's orbitals, at five volumes, without vibrations. The ground state's own method gives the curve's shape. Against measurements listed by Goldzak et al. (2022) and Levämäki et al. (2014), it missed on average by 2% for seven simple insulators, 4% for ten nonmagnetic transition metals and 7% for five soft metals. r²SCAN missed by 3, 8 and 6%. VASP gives the exchange and correlation energies, or our DFT code for a soft metal, and in a check the other repeats them. Our own scripts choose the cells, combine and extrapolate the runs, and fit the curve.", "caveats": ["The error is judged from the energies' scatter and their changes with the settings, and from the error of the volume, on which a modulus depends steeply. It leaves out the RPA's own error."]}, "notes": ["VASP calculated the energy by the RPA, with exact exchange, on r²SCAN's orbitals, at 10.40, 11.49, 12.70, 14.04 and 15.51 Å³ per atom. The cell's shape changes as it does under a slight pressure in r²SCAN. At each volume, r²SCAN relaxed the atoms.", "The error is judged from the energies' scatter and their changes with the settings, and from the error of the volume, on which a modulus depends steeply. It leaves out the RPA's own error. The calculations went as far as 12 k-points."], "values": {"bulk_modulus_by_the_RPA_in_GPa": 97}, "structure": {"cell": {"a": 7.821, "c": 4.984}, "sites": [["Ca", "4e", 0.1682, 0.6682, 0.4956], ["Mg", "2a", 0, 0, 0], ["Si", "4e", 0.3591, 0.8591, 0.0689], ["O", "2c", 0, 0.5, 0.8143], ["O", "4e", 0.3582, 0.8582, 0.7477], ["O", "8f", 0.0819, 0.1847, 0.7812]], "relaxed_in": "r²SCAN", "starting_structure": "a calculated one from the Materials Project"}, "notes_on_the_results": {"notes": ["Bulk modulus by the RPA: 97 ± 7 GPa, at zero pressure and without vibrations. That is at 12.70 Å³ per atom, where its energy is least.", "From the same cells r²SCAN gives 95 GPa, at its own 12.70 Å³ per atom. The two methods' own moduli differ by no more than the error, so this doesn't settle which is the larger.", "At those volumes the RPA's energy lies 182, 44, 0, 35 and 124 meV per atom above the lowest of them, and r²SCAN's figures are 179, 42, 0, 34 and 121.", "r²SCAN's curve is scaled and tilted to fit the RPA's energies, which scatter about it by 1.3 meV per atom. The symmetry is kept, so nothing here tests whether the crystal is stable."], "on_the_method": {"uncertainty_of_the_calculation": {"bulk modulus": "6.9 GPa"}}}, "run_times": {"this_calculation": ["Our DFT code, r²SCAN relaxation in a fixed cell, 7 runs (24 atoms, 128 k-points): from 17 s (3 steps) to 90 s (7 steps) on 16 vCPUs, summing to 5.6 min."]}}